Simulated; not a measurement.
{"series": "Capture at the levels of C_Al–La_Al in α-Al₂O₃", "what_changes": "the charge", "about": "These values are gathered from the members' own records, and the series may have further members that aren't given here. A pair of members is compared in the methods that have both. The methods disagree on it if two put it in opposite orders, each by more than any stated margin, and it's otherwise too close to tell if one is within that margin. Signs are counted likewise. A percentage is null where the mean size is within the margin. Agreement between methods doesn't show that they're right.", "quantities": [{"quantity": "the level above the valence band, in eV", "methods_and_checks": ["DFT, in supercells of 120 to 224 sites, with the screened hybrid HSE06, r²SCAN with 1/ε∞ of exact exchange (DD-r²SCAN), the middle-range hybrid HISS and plain r²SCAN. Each has its own band edges and its own curves, along the line between the two charges' minima. A small v is a vacancy. HSE06's levels passed their lab check, missing 55 measured ones, mostly in Si, Ge and GaN, by 0.13 eV on average (10% of the gap), while HISS's and r²SCAN's failed it. HSE06's differences within a host missed by 0.14 eV, nearly their own mean size, its only three in oxides were about 0.4 eV too shallow, and no gate oxide or silicon nitride was checked."], "members": [{"member": "(+3/+2)", "note": "Its own record has further notes. It's outside the gap in r²SCAN. The search for starts, in HSE06 or r²SCAN, met a state well under its own lowest C_Al–La_Al(+3), at this charge or another, in which the host had rearranged further or another defect had formed. That state wasn't taken as a start.", "HSE06": 0.13, "DD-r²SCAN": 1.11, "HISS": 0.56}, {"member": "(+2/+1)", "HSE06": 1.13, "DD-r²SCAN": 2.06, "HISS": 1.54, "r²SCAN": 0.54}, {"member": "(0/-1)", "note": "Its own record has further notes.", "HSE06": 5.12, "DD-r²SCAN": 6.24, "HISS": 5.84, "r²SCAN": 4.21}, {"member": "(-1/-2)", "note": "Its own record has further notes. In C_Al–La_Al(-1), C has left its site. In C_Al–La_Al(-2), C has left its site.", "HSE06": 5.78, "DD-r²SCAN": 6.67, "HISS": 6.33, "r²SCAN": 4.9}]}, {"quantity": "the mean of the two charges' relaxation energies, in eV", "methods_and_checks": ["DFT, in supercells of 120 to 224 sites, with the screened hybrid HSE06, r²SCAN with 1/ε∞ of exact exchange (DD-r²SCAN), the middle-range hybrid HISS and plain r²SCAN. Each has its own band edges and its own curves, along the line between the two charges' minima. A small v is a vacancy. These missed their lab check: 20 in HSE06, mostly in GaN, were too large by 0.17 eV on average (53% of their mean), as an offset and not a factor, though changes within a host were good to 28%."], "members": [{"member": "(+3/+2)", "note": "Its own record has further notes. r²SCAN's rests on an extended curve. In HSE06, DD-r²SCAN, HISS and r²SCAN C_Al–La_Al(+2) changes its electronic state on the way to the conduction band, probably as its remaining hole hops to the carrier's atom.", "HSE06": 1.29, "DD-r²SCAN": 1.66, "HISS": 1.63, "r²SCAN": 0.72}, {"member": "(+2/+1)", "HSE06": 1.36, "DD-r²SCAN": 1.54, "HISS": 1.56, "r²SCAN": 0.96}, {"member": "(0/-1)", "note": "Its own record has further notes.", "HSE06": 2.37, "DD-r²SCAN": 2.62, "HISS": 2.61, "r²SCAN": 2.24}, {"member": "(-1/-2)", "note": "Its own record has further notes. In C_Al–La_Al(-1), C has left its site. In C_Al–La_Al(-2), C has left its site.", "HSE06": 1.85, "DD-r²SCAN": 2.04, "HISS": 2.03, "r²SCAN": 1.76}], "agreement": {"margin": 0.03, "all methods": {"on_each_member's_sign": {"agree": 4, "disagree": 0}, "on_each_pair's_order": {"agree": 5}}, "DD-r²SCAN against HSE06": {"on_each_member's_sign": {"agree": 4, "disagree": 0}, "on_each_pair's_order": {"agree": 5}, "mean_difference": 0.247, "mean_absolute_difference_as_percent_of_the_mean_size": 14.4, "mean_absolute_difference_in_changes_between_members_as_percent_of_their_mean_size": 16.9}, "HISS against HSE06": {"on_each_member's_sign": {"agree": 4, "disagree": 0}, "on_each_pair's_order": {"agree": 5}, "mean_difference": 0.24, "mean_absolute_difference_as_percent_of_the_mean_size": 14.0, "mean_absolute_difference_in_changes_between_members_as_percent_of_their_mean_size": 13.9}, "r²SCAN against HSE06": {"on_each_member's_sign": {"agree": 4, "disagree": 0}, "on_each_pair's_order": {"agree": 6, "disagree": 0}, "mean_difference": -0.298, "mean_absolute_difference_as_percent_of_the_mean_size": 17.3, "mean_absolute_difference_in_changes_between_members_as_percent_of_their_mean_size": 45.8}}}, {"quantity": "the classical barrier to capturing an electron, in eV, where the level is in the gap and the curves give one under 2.5", "methods_and_checks": ["DFT, in supercells of 120 to 224 sites, with the screened hybrid HSE06, r²SCAN with 1/ε∞ of exact exchange (DD-r²SCAN), the middle-range hybrid HISS and plain r²SCAN. Each has its own band edges and its own curves, along the line between the two charges' minima. A small v is a vacancy. These missed their lab check: half of 16 in HSE06 were 0.12 to 2.3 eV where the measured activation energy is under 0.09, so a high one doesn't show that the real capture is slow."], "members": [{"member": "(+3/+2)", "note": "Its own record has further notes. HSE06's is over 2.5. In HSE06 C_Al–La_Al(+2) changes its electronic state on the way to the conduction band, probably as its remaining hole hops to the carrier's atom."}, {"member": "(+2/+1)", "note": "HSE06's is over 2.5."}, {"member": "(0/-1)", "note": "Its own record has further notes."}, {"member": "(-1/-2)", "note": "Its own record has further notes. In C_Al–La_Al(-1), C has left its site. In C_Al–La_Al(-2), C has left its site.", "HSE06": 0.04, "r²SCAN": 0.05}]}, {"quantity": "the classical barrier to capturing a hole, in eV, where the level is in the gap and the curves give one under 2.5", "methods_and_checks": ["DFT, in supercells of 120 to 224 sites, with the screened hybrid HSE06, r²SCAN with 1/ε∞ of exact exchange (DD-r²SCAN), the middle-range hybrid HISS and plain r²SCAN. Each has its own band edges and its own curves, along the line between the two charges' minima. A small v is a vacancy. These missed their lab check: half of 16 in HSE06 were 0.12 to 2.3 eV where the measured activation energy is under 0.09, so a high one doesn't show that the real capture is slow."], "members": [{"member": "(+3/+2)", "note": "Its own record has further notes. DD-r²SCAN's rests on an extended curve.", "DD-r²SCAN": 0.04}, {"member": "(+2/+1)", "HSE06": 0.0, "HISS": 0.02, "r²SCAN": 0.03}, {"member": "(0/-1)", "note": "Its own record has further notes. HSE06's is over 2.5."}, {"member": "(-1/-2)", "note": "Its own record has further notes. In C_Al–La_Al(-1), C has left its site. In C_Al–La_Al(-2), C has left its site. HSE06's is over 2.5."}]}]}